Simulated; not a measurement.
{"formula": "CaNbF7", "space_group": "P2_1/m", "property": "refractive index and optical absorption", "method": {"name": "r²SCAN by independent particles, moved to HSE06's gap, without excitons, local fields, phonons or spin–orbit coupling", "program": "dft", "known_error": "In our tests on 54 crystals with direct gaps over 1.2 eV, it missed the refractive index measured below the gap by 3% on average, while Abbe numbers were about a quarter too high, and absorption near the edge was often only half the measured."}, "notes": ["The onsets share the error of HSE06's gap. We have no test on such crystals, and in our tests on other compounds of early transition metals HSE06 was usually wider than the measured gap, mostly an edge of absorption, by 0.4 to 1.0 eV.", "The remaining notes are on the crystal's structure and ground state.", "The gap of a halide in r²SCAN is typically 25 to 35% too narrow, by our tests."], "values": {"refractive_index_at_long_wavelengths": 1.61, "electronic_permittivity": 2.6, "refractive_index_at_589_nm": 1.63, "refractive_index_at_589_nm_by_polarisation": {"along b": 1.62, "perpendicular to the bc plane": 1.62, "along c": 1.64}, "birefringence_at_long_wavelengths": 0.013, "birefringence_at_589_nm": 0.014, "abbe_number": 62, "onset_of_direct_absorption_at_1_per_μm_eV": 6.88, "onset_above_band_gap_eV": 0.12, "onset_of_direct_absorption_at_10_per_μm_eV": 7.27, "direct_absorption_at_589_nm_per_μm": 0, "efficiency_of_an_ideal_solar_cell_0.5_μm_thick_by_direct_absorption_percent": 0.0}, "structure": {"cell": {"a": 4.757, "b": 7.016, "c": 6.522, "beta": 94.76}, "sites": [["Ca", "2e", 0.0265, 0.25, 0.3246], ["Nb", "2e", 0.4765, 0.25, 0.7818], ["F", "2e", 0.1747, 0.25, 0.9569], ["F", "2e", 0.5998, 0.25, 0.4988], ["F", "2e", 0.6704, 0.25, 0.0606], ["F", "4f", 0.1923, 0.0744, 0.6323], ["F", "4f", 0.3131, 0.5181, 0.2162]], "relaxed_in": "r²SCAN", "starting_structure": "a guess, made by putting other elements into another crystal's structure, and relaxing or resizing it with learned potentials"}, "ground_state": {"method": "r²SCAN", "program": "dft", "energy_above_hull_meV_per_atom": 0, "magnetic_order": "none"}, "notes_on_the_results": {"notes": ["Every transition is moved up by 1.54 eV, which makes the least direct gap 6.85 eV, as in HSE06. The band gap in HSE06 is 6.77 eV, and without phonons nothing is absorbed between the two.", "The transition across r²SCAN's least direct gap, at Γ, is forbidden or nearly so: its Kane energy 2|p|²/m is under 0.01 eV. The first transition at that point whose mean Kane energy is 1 eV or more lies 2.58 eV higher.", "Some polarisation reaches 1 per μm at 6.86 eV, and at 7.00 eV all of them do, a spread of 0.13 eV. The first polarisation lies along b and the last at 30° from a, 90° apart.", "Up to 14 eV, the mean ε₂, smoothed, has peaks of 2.6 at 8.5 eV and 5.1 at 11.3 eV."]}, "run_times": {"this_property": ["HSE06 single point with band energies (18 atoms, 24 k-points, bands at 6 k-points): 22 s on 16 vCPUs (AMD EPYC).", "r²SCAN single point with independent-particle optics, 2 runs (18 atoms, 72 k-points): 21 s (1 k-point for the optics, 53 empty bands) and 7.1 min (70 empty bands) on 4 vCPUs (AMD EPYC).", "Together these used 36 vCPU-minutes."]}}